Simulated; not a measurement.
{"formula": "Co2AlB2", "space_group": "P4/mbm", "property": "magnetic ground state among collinear orders", "method": {"name": "r²SCAN", "program": "dft", "known_error": "On metals of V to Ni other than oxides and halides in our tests, it told rightly whether a magnet has a net moment or is an antiferromagnet in 82 of 96, made strong magnets' net moments 14% too large on average, and gave moments to 13 of 22 that have no magnetic order. Its competing phases and elements may have used any of our builds. Put on one zero, their energies agreed within 0.13 meV per atom in nine of ten, but about one magnetic run in fifty ended in another state."}, "notes": ["The moments are spins alone, and a site's is that within a sphere whose radius is about 0.4 of its atom's shortest bond.", "r²SCAN puts the magnetic metals Cr, Fe and Co too low in energy beside many of their compounds, so one that has been made can seem unstable, most of all where that element is among its competing phases.", "Plain r²SCAN's moments in the antiferromagnetic metals that we tested were about right where the measured ones are large, but 1 to 2 μB too high where those are about 2 μB or less. Plain r²SCAN also gives moments, small or large, to many metals that have no magnetic order."], "caution": "Some of these results are doubtful; see the notes after them.", "values": {"magnetic_order": "antiferromagnetic", "kind_of_order_is_decided_in_this_method": false, "net_moment_μB_per_formula_unit": 0.0, "site_moments_μB": {"Co": [0.63, -0.63, 0.54, -0.54]}, "list_of_orders": [{"order": "the ground state's order (spins opposed in none of the Co–Co pairs at 2.88 Å, half at 2.97 Å and all at 4.20 Å)", "energy_meV_per_magnetic_atom": -9.3}, {"order": "spins opposed in none of the Co–Co pairs at 2.88 Å, all at 2.97 Å and none at 4.20 Å", "energy_meV_per_magnetic_atom": -7.6}, {"order": "spins opposed in half of the Co–Co pairs at 2.88 Å, half at 2.97 Å and half at 4.20 Å", "energy_meV_per_magnetic_atom": -7.5}, {"order": "spins opposed in all of the Co–Co pairs at 2.88 Å, half at 2.97 Å and all at 4.20 Å", "energy_meV_per_magnetic_atom": -7.2}, {"order": "parallel spins", "energy_meV_per_magnetic_atom": 0}]}, "structure": {"cell": {"a": 5.719, "c": 2.63}, "sites": [["Co", "4g", 0.178, 0.678, 0], ["Al", "2b", 0, 0, 0.5], ["B", "4h", 0.3892, 0.8892, 0.5]], "relaxed_in": "r²SCAN", "starting_structure": "a calculated one from the Alexandria database"}, "ground_state": {"method": "r²SCAN", "program": "dft", "energy_above_hull_meV_per_atom": 89}, "notes_on_the_results": {"notes": ["By their coarse meshes of k-points, the list's energies can be several meV off.", "Another structure of this formula, one built by analogy with a form of Fe₂AlB₂, in space group Cmmm, lies 21 meV per atom below the crystal.", "The magnetic order is undecided, since the lowest states are too close to rank with confidence. One of them has a net moment of 0.5 μB per formula unit, and the values are for another. Spins are parallel out to 2.88 Å, and opposed in half of the Co–Co pairs at 2.98 Å and in none at 3.90 Å. The spins form alternating (110) layers, 1.2 to 1.4 Å apart.", "This is the lowest state found from 12 collinear starts. The list's distances and energies, per Co, are from rougher runs with fewer k-points, on the structure relaxed from parallel spins. With the two compared states relaxed and with the full k-points, this state lies 11.2 meV per Co below parallel spins. The list leaves out further states, from −3.1 up.", "In its magnetic order, a distortion strains the crystal by up to 0.2% and shifts atoms by up to 0.02 Å, which is averaged out in the structure that is given."]}}